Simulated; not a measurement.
{"material": "amorphous SiO₂/largely crystalline HfO₂ with an oxide layer of Sn", "family": "dipole layers between amorphous silica and largely crystalline hafnia", "design": {"dopant": "Sn", "codopant": null, "share": 50}, "added_cations_1e14_per_cm2": {"Sn": 7.26}, "method": "Learned potentials made this structure. NEP89 quenched the two films, and PET-MAD relaxed them, and then, with every mass set to 25 u, melted the middle of the stack at 5000 K, held it at 3200 K for 4.5 ps, cooled it to 1400 K in 9 ps and then to 100 K, and relaxed it. r²SCAN at 500 eV (PAW, Γ point, dipole correction) then relaxed it for up to 12 steps, towards 0.12 eV/Å. Atoms tagged 0 stayed where the potentials put them, and those tagged 2 moved as one body. The undoped stacks' and crystalline oxides' values were calculated beforehand in the DFT code, with the same PAW files. A threshold shift is the vacuum step of a blank, which is the same stack with a layer of HfO₂, less this stack's.", "check_against_measurements": "This method missed its check: for six elements, differences between mean shifts were 0.32 V off, where 0.25 was allowed and predicting no change gives 0.44. That supports a large change's direction, and not its size. The other quantities are unchecked. No measured shift was compared for Sn.", "limits": "There is no silicon channel, gate metal or fixed charge, and the layer was put at the interface by hand. The potentials have no explicit long-range electrostatics. PET-MAD's energies favour large dipoles more than r²SCAN's do, so it probably exaggerates differences between layers. The slab's free faces can set its gap. The melt's height is fixed by an assumed volume for each oxide, which the added thickness mostly repeats.", "note": "This is one small glass. Its step scatters from glass to glass by 0.6 to 1.2 V, depending on the layer, so only the mean of many is a prediction. A state's shares are as the DFT code divides it among the atoms, and another division would give other shares.", "zero_of_the_shifts": "The blank only adds HfO₂ to HfO₂, which should shift nothing, yet its vacuum step lies 0.26 ± 0.05 V from that of the stack with no layer, for an unknown cause. So the zero of these shifts is unsure by about that much, and those from the blank were mostly more negative than the measured ones. This layer's mean shift is negative from the blank and positive from the stack with no layer, so the calculation doesn't show which way it moves a threshold.", "threshold_shift_of_all_cells_V": {"mean": -0.005, "standard_error": 0.066, "cells": 121, "mean_from_the_stack_with_no_layer": 0.246}, "r2SCAN": {"vacuum_step_hafnia_less_silica_eV": 0.087, "slab_gap_eV": 1.426, "highest_filled_state_shares": {"O": 0.95, "Si": 0.0, "Hf": 0.05, "Sn": 0.0}, "lowest_empty_state_shares": {"O": 0.59, "Si": 0.02, "Hf": 0.03, "Sn": 0.36}, "threshold_shift_V": -1.58, "largest_force_left_eV_per_angstrom": 1.203, "dopants": {"Sn": {"effective_coordination_number": 4.42, "oxygen_bond_angstrom": 2.007, "share_of_its_oxygens_on_Si": 0.18, "share_of_its_oxygens_on_Hf": 0.64}}, "Si_O_Si_bridges": 45, "oxygens_on_one_Si": 6, "O_O_bonds": 0}, "HSE06_on_that_structure": {"vacuum_step_hafnia_less_silica_eV": 0.068, "slab_gap_eV": 2.451}, "structure_from_the_learned_potentials": {"cell_angstrom": [10.5, 10.5, 29.0], "elements": "O Si Si O O Si Si O O Si O O Si O O O O O Si O O O O O O O O O Si O O Si O O O Si Si O O O Si O O O Si O O Si O O Si Si Si O Si O O O O Si O O Si Si Si O Si Si O O O O Hf Hf O Hf Hf O O O Hf Hf O O O O O O O O O O Hf O O O Hf Hf Hf O O O O O O Hf O Hf O O O O O O O O O Hf Hf Hf O O O Hf O O O Hf O O Hf Hf Hf O O Hf O O Hf O O Hf O Hf Sn Sn O O O Sn Sn O Sn O O O Sn Sn O O O O O O O O Sn O", "tags": "100010111110100100110000101010101110111100001000010111000110101000100110121112112212122212122221121221112221121211222221211111121211212222111122111111111111111111111111", "positions_angstrom": [[10.002, 10.441, 9.907], [2.773, 7.508, 5.937], [5.548, 6.995, 6.742], [3.584, 1.217, 7.682], [3.556, 0.793, 13.024], [3.217, 6.475, 8.448], [10.005, 5.225, 10.485], [1.925, 2.254, 9.881], [3.569, 0.281, 10.26], [3.988, 10.336, 11.777], [8.769, 1.743, 11.371], [2.497, 7.604, 7.537], [1.822, 3.216, 11.239], [8.548, 8.969, 5.78], [0.393, 4.509, 6.516], [0.166, 9.068, 12.306], [6.854, 7.806, 7.254], [10.115, 5.268, 8.879], [3.292, 1.552, 9.29], [3.347, 8.889, 12.003], [9.142, 8.653, 8.35], [6.147, 5.694, 5.98], [2.276, 0.732, 5.55], [8.913, 0.657, 7.317], [0.716, 4.336, 10.977], [10.33, 0.14, 5.172], [1.442, 2.414, 12.56], [8.212, 4.478, 7.223], [8.658, 0.208, 10.801], [4.796, 1.503, 5.4], [8.818, 8.897, 15.312], [2.027, 4.667, 6.47], [3.047, 6.451, 10.037], [8.127, 9.823, 12.06], [4.331, 2.694, 9.611], [0.05, 9.358, 8.77], [5.504, 3.717, 9.456], [0.827, 8.514, 17.584], [6.528, 8.21, 13.46], [1.728, 7.043, 12.278], [6.69, 4.342, 6.681], [7.545, 0.778, 5.056], [4.416, 7.71, 5.785], [2.776, 3.269, 6.06], [6.713, 9.723, 12.922], [5.593, 3.934, 7.823], [2.401, 5.958, 5.502], [9.656, 5.201, 7.332], [9.346, 6.672, 6.721], [6.611, 2.985, 10.375], [8.824, 0.057, 5.785], [3.896, 5.48, 11.059], [0.619, 7.831, 11.356], [0.915, 8.393, 9.816], [1.202, 10.078, 5.877], [2.55, 5.073, 7.958], [4.798, 6.534, 8.102], [9.966, 6.698, 11.127], [5.235, 5.089, 10.25], [6.364, 1.635, 5.813], [8.518, 2.489, 8.91], [6.475, 1.238, 7.395], [8.215, 2.951, 10.446], [3.366, 1.736, 6.167], [7.773, 1.135, 8.379], [0.888, 9.844, 7.468], [3.195, 7.516, 12.822], [8.456, 7.984, 7.045], [6.737, 3.186, 5.568], [4.25, 6.374, 12.344], [7.471, 0.194, 9.646], [1.851, 8.677, 5.284], [4.552, 3.97, 19.65], [4.574, 2.2, 23.518], [8.545, 7.353, 18.903], [8.016, 3.458, 19.771], [4.013, 7.648, 19.364], [2.823, 1.051, 23.942], [1.866, 7.195, 19.625], [7.765, 3.079, 13.669], [2.821, 10.117, 22.415], [6.326, 10.116, 22.413], [4.083, 3.542, 17.698], [4.573, 3.452, 21.936], [8.048, 1.345, 16.225], [6.326, 8.743, 23.883], [9.824, 8.742, 23.894], [8.084, 8.704, 21.931], [3.069, 9.65, 19.971], [2.821, 6.304, 23.943], [2.446, 2.583, 15.642], [4.574, 0.728, 22.127], [9.821, 4.862, 22.419], [8.073, 5.98, 22.123], [6.324, 1.051, 23.941], [3.445, 2.065, 19.642], [1.118, 9.196, 19.485], [4.573, 7.45, 23.515], [6.871, 6.218, 18.489], [1.065, 8.704, 21.931], [8.076, 3.454, 21.934], [9.812, 9.7, 20.271], [1.764, 9.872, 15.012], [6.357, 10.224, 20.445], [1.072, 0.731, 22.126], [2.82, 4.863, 22.421], [4.572, 5.978, 22.128], [2.52, 1.983, 17.886], [6.066, 2.459, 19.584], [6.325, 3.492, 23.889], [4.223, 0.835, 17.412], [8.075, 0.731, 22.123], [1.054, 0.588, 18.354], [8.979, 9.59, 17.818], [1.072, 3.453, 21.939], [2.819, 8.743, 23.883], [6.323, 6.302, 23.942], [8.075, 2.198, 23.517], [6.323, 4.864, 22.418], [9.467, 7.751, 16.929], [4.574, 8.703, 21.931], [5.448, 5.562, 15.248], [1.416, 3.697, 18.197], [6.013, 0.552, 16.245], [6.051, 7.981, 19.331], [8.849, 1.769, 19.291], [2.801, 4.818, 20.3], [8.075, 7.45, 23.514], [2.53, 5.359, 15.865], [9.819, 3.49, 23.893], [2.258, 8.072, 16.022], [0.798, 4.403, 16.303], [1.07, 7.451, 23.516], [10.4, 2.398, 16.539], [9.82, 6.298, 23.943], [9.824, 10.112, 22.417], [9.823, 1.047, 23.944], [1.071, 5.979, 22.127], [5.066, 0.757, 19.341], [6.59, 0.055, 18.088], [0.459, 7.502, 15.272], [7.856, 9.212, 19.515], [2.823, 3.493, 23.894], [1.072, 2.197, 23.521], [5.955, 7.47, 15.217], [1.002, 5.331, 19.393], [8.656, 4.427, 10.858], [10.196, 4.138, 14.72], [10.378, 0.889, 14.172], [4.165, 4.169, 15.838], [5.936, 2.388, 13.333], [5.595, 10.163, 11.81], [9.152, 2.44, 14.852], [3.157, 4.124, 11.514], [6.596, 0.418, 14.051], [9.806, 4.706, 20.247], [9.56, 0.996, 17.673], [10.373, 9.28, 14.237], [5.442, 9.235, 15.856], [0.057, 5.866, 17.506], [5.294, 2.52, 15.334], [4.777, 5.867, 18.676], [3.546, 8.07, 17.543], [3.458, 7.681, 14.407], [7.36, 7.024, 16.627], [6.407, 4.873, 20.307], [1.932, 1.305, 14.122], [7.795, 4.497, 18.134]]}, "structure_after_r2SCAN": {"cell_angstrom": [10.5, 10.5, 29.0], "elements": "O Si Si O O Si Si O O Si O O Si O O O O O Si O O O O O O O O O Si O O Si O O O Si Si O O O Si O O O Si O O Si O O Si Si Si O Si O O O O Si O O Si Si Si O Si Si O O O O Hf Hf O Hf Hf O O O Hf Hf O O O O O O O O O O Hf O O O Hf Hf Hf O O O O O O Hf O Hf O O O O O O O O O Hf Hf Hf O O O Hf O O O Hf O O Hf Hf Hf O O Hf O O Hf O O Hf O Hf Sn Sn O O O Sn Sn O Sn O O O Sn Sn O O O O O O O O Sn O", "tags": "100010111110100100110000101010101110111100001000010111000110101000100110121112112212122212122221121221112221121211222221211111121211212222111122111111111111111111111111", "positions_angstrom": [[10.042, 10.483, 9.866], [2.773, 7.508, 5.937], [5.548, 6.995, 6.742], [3.584, 1.217, 7.682], [4.1, 1.324, 12.292], [3.217, 6.475, 8.448], [10.027, 5.192, 10.479], [1.979, 2.233, 9.901], [3.606, 0.107, 10.005], [4.2, 10.365, 11.488], [8.755, 1.721, 11.376], [2.497, 7.604, 7.537], [1.886, 3.216, 11.232], [8.548, 8.969, 5.78], [0.393, 4.509, 6.516], [0.117, 9.129, 12.107], [6.854, 7.806, 7.254], [10.115, 5.268, 8.879], [3.309, 1.519, 9.253], [3.372, 9.18, 12.229], [9.142, 8.653, 8.35], [6.147, 5.694, 5.98], [2.276, 0.732, 5.55], [8.913, 0.657, 7.317], [0.742, 4.29, 10.961], [10.33, 0.14, 5.172], [1.519, 2.345, 12.51], [8.212, 4.478, 7.223], [8.705, 0.19, 10.779], [4.796, 1.503, 5.4], [8.627, 9.005, 15.029], [2.027, 4.667, 6.47], [3.009, 6.467, 10.029], [8.19, 9.752, 12.014], [4.366, 2.634, 9.634], [0.05, 9.358, 8.77], [5.494, 3.711, 9.464], [0.622, 8.53, 17.302], [6.453, 8.095, 13.307], [1.757, 7.187, 12.218], [6.69, 4.342, 6.681], [7.545, 0.778, 5.056], [4.416, 7.71, 5.785], [2.776, 3.269, 6.06], [6.724, 9.562, 12.739], [5.593, 3.934, 7.823], [2.401, 5.958, 5.502], [9.656, 5.201, 7.332], [9.346, 6.672, 6.721], [6.557, 3.016, 10.508], [8.824, 0.057, 5.785], [3.882, 5.561, 11.071], [0.607, 7.85, 11.276], [0.924, 8.364, 9.745], [1.202, 10.078, 5.877], [2.55, 5.073, 7.958], [4.798, 6.534, 8.102], [10.006, 6.663, 11.121], [5.185, 5.09, 10.24], [6.364, 1.635, 5.813], [8.414, 2.523, 8.937], [6.475, 1.238, 7.395], [8.172, 2.951, 10.494], [3.366, 1.736, 6.167], [7.773, 1.135, 8.379], [0.888, 9.844, 7.468], [3.172, 7.691, 12.82], [8.456, 7.984, 7.045], [6.737, 3.186, 5.568], [4.24, 6.572, 12.272], [7.512, 0.177, 9.635], [1.851, 8.677, 5.284], [4.426, 4.008, 19.4], [4.421, 2.269, 23.195], [8.39, 7.375, 18.566], [7.84, 3.472, 19.483], [3.922, 7.605, 19.225], [2.67, 1.121, 23.619], [1.656, 7.236, 19.344], [7.319, 3.17, 13.348], [2.668, 10.187, 22.091], [6.173, 10.185, 22.09], [3.846, 3.55, 17.458], [4.42, 3.522, 21.613], [7.685, 1.498, 16.02], [6.173, 8.812, 23.56], [9.671, 8.811, 23.571], [7.931, 8.774, 21.608], [2.951, 9.72, 19.659], [2.668, 6.373, 23.62], [2.145, 2.81, 15.48], [4.421, 0.798, 21.804], [9.668, 4.931, 22.096], [7.92, 6.05, 21.8], [6.171, 1.12, 23.618], [3.232, 2.121, 19.463], [0.984, 9.212, 19.223], [4.42, 7.52, 23.192], [6.73, 6.204, 18.218], [0.912, 8.774, 21.608], [7.923, 3.524, 21.611], [9.668, 9.732, 19.934], [1.546, 10.074, 14.636], [6.209, 10.252, 20.14], [0.919, 0.801, 21.802], [2.667, 4.933, 22.098], [4.419, 6.047, 21.805], [2.303, 2.011, 17.775], [5.868, 2.47, 19.29], [6.172, 3.562, 23.566], [3.98, 0.886, 17.205], [7.922, 0.801, 21.799], [0.836, 0.62, 18.057], [8.726, 9.638, 17.514], [0.919, 3.522, 21.616], [2.666, 8.813, 23.559], [6.17, 6.372, 23.618], [7.922, 2.268, 23.193], [6.17, 4.934, 22.095], [9.235, 7.837, 16.627], [4.421, 8.772, 21.608], [5.179, 5.503, 15.002], [1.11, 3.705, 17.968], [5.734, 0.504, 16.116], [5.911, 7.931, 19.167], [8.652, 1.781, 19.005], [2.677, 4.93, 19.961], [7.922, 7.52, 23.191], [2.25, 5.428, 15.738], [9.666, 3.56, 23.569], [2.011, 7.531, 16.052], [0.482, 4.361, 16.097], [0.917, 7.521, 23.192], [10.172, 2.341, 16.2], [9.667, 6.368, 23.62], [9.67, 10.182, 22.093], [9.67, 1.117, 23.62], [0.918, 6.048, 21.804], [4.835, 0.752, 19.152], [6.342, 0.014, 17.854], [0.258, 7.561, 14.948], [7.718, 9.198, 19.305], [2.67, 3.562, 23.571], [0.919, 2.267, 23.198], [5.665, 7.434, 15.011], [0.833, 5.372, 19.18], [8.675, 4.413, 10.879], [9.758, 4.184, 14.534], [9.904, 0.993, 13.888], [3.902, 4.172, 15.633], [5.742, 2.084, 13.2], [5.736, 9.893, 11.484], [8.731, 2.492, 14.619], [3.179, 4.183, 11.581], [6.47, 0.322, 13.793], [9.601, 4.767, 19.922], [9.36, 0.999, 17.414], [10.232, 9.306, 14.013], [5.276, 9.226, 15.621], [-0.043, 5.971, 17.172], [4.878, 2.462, 14.948], [4.656, 5.86, 18.342], [3.406, 8.001, 17.378], [3.35, 7.7, 14.43], [7.135, 7.01, 16.327], [6.273, 4.913, 19.984], [1.345, 1.464, 14.196], [7.65, 4.489, 17.809]]}, "run_times": ["melt and quench of 2 cells with the learned potential PET-MAD, 64 runs (168 atoms): 2,210 to 6,397 s each on 4 vCPUs (AMD EPYC, Intel Xeon).", "r²SCAN relaxation, 126 runs (168 atoms): 108 to 1,826 s each on 16 vCPUs (AMD EPYC, Intel Xeon).", "HSE06 single point, 4 runs (168 atoms): 455 to 894 s each on 16 vCPUs (AMD EPYC, Intel Xeon)."]}